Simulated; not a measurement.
{"formula": "Ag2(SH)Cl", "space_group": "P4mm", "property": "effective masses", "method": {"name": "r²SCAN+rVV10 without spin–orbit coupling or phonons, as the bare bands' conductivity masses, averaged over each edge's carriers at 300 K", "program": "The DFT code and BoltzTraP2 26.3.1", "known_error": "In our tests against HSE06 with spin–orbit coupling, r²SCAN's mean masses were 8% off for the electrons of 12 semiconductors and 13% off for the holes of nine, which were mostly too light."}, "notes": ["A carrier's mass is the harmonic mean over directions.", "The distance to the next band is the least at one k-point, among the states within 0.1 eV of the edge.", "Spin–orbit coupling splits a degenerate valence top, and can make the holes' density-of-states mass lighter.", "The remaining notes are on the crystal's structure and ground state.", "r²SCAN+rVV10 puts Cu's and Ag's filled d levels too high, so such a compound's gap is typically 0.6 to 1.1 eV too narrow, and can close."], "caution": "The crystal's structure or ground state is in some doubt; see the notes after the results.", "values": {"electron_mass_mₑ": 0.36, "electron_masses_by_direction_mₑ": {"in the ab plane": 0.28, "along c": 0.82}, "electron_density_of_states_mass_mₑ": 0.4, "effective_density_of_conduction_states_at_300_K_per_cm3": 6.5e+18, "conduction_bottom_at": "Γ", "distance_to_the_next_conduction_band_eV": 0.78, "hole_mass_mₑ": 0.93, "hole_masses_by_direction_mₑ": {"in the ab plane": 0.76, "along c": 1.7}, "hole_density_of_states_mass_mₑ": 1.5, "effective_density_of_valence_states_at_300_K_per_cm3": 4.7e+19, "valence_top_at": "M", "distance_to_the_next_valence_band_eV": 0.0}, "structure": {"cell": {"a": 4.885, "c": 3.796}, "sites": [["Ag", "2c", 0.5, 0, 0], ["H", "1a", 0, 0, 0.4865], ["S", "1a", 0, 0, 0.1327], ["Cl", "1b", 0.5, 0.5, 0.6001]], "relaxed_in": "r²SCAN+rVV10", "starting_structure": "a calculated one from the Alexandria database"}, "ground_state": {"method": "r²SCAN+rVV10", "program": "dft", "energy_above_hull_meV_per_atom": 37, "magnetic_order": "none"}, "notes_on_the_results": {"notes": ["Two bands meet at the valence top, to within 5 meV.", "The remaining notes are on the crystal's structure and ground state.", "The crystal's relaxation moved far from the starting structure."]}, "run_times": {"this_property": ["r²SCAN+rVV10 single point with band energies, 6 runs (5 atoms, 96 k-points): from 11 s (bands at 104 k-points) to 18 s (bands at 320 k-points) on 4 vCPUs (Intel Xeon), summing to 89 s.", "BoltzTraP2, band interpolation and Boltzmann transport (5 atoms, 3 bands, 522 irreducible k-points): 24 s on 4 vCPUs (AMD EPYC).", "Together these used 7.5 vCPU-minutes."]}}